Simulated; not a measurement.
{"series": "XPS shifts: pairs of H in oxygen vacancies in amorphous In–Ga–Zn oxides with In:Zn = 2:1", "what_changes": "Ga's share of the cations, and the rate of cooling where the members' names differ in it", "about": "These values are gathered from the members' own records, and the series may have further members that aren't given here. A pair of members is compared in the methods that have both. The methods disagree on it if two put it in opposite orders, each by more than any stated margin, and it's otherwise too close to tell if one is within that margin. Signs are counted likewise. A percentage is null where the mean size is within the margin. Agreement between methods doesn't show that they're right.", "quantities": [{"quantity": "the mean over a film of the In 3d shift of the nearest metal to an H on metal at charge 0, with the hole, in eV", "methods_and_checks": ["Plane-wave PAW DFT in VASP 6.6.1, with the potentials In_d, Ga_d_GW, Zn, O and H, at 450 eV, in a periodic amorphous cell of about 72 metal atoms, made self-consistent at the one k-point (¼, ¼, ¼). Each run begins with a rough one in PBEsol, which in a charged cell gives a BRMIX warning, as it starts from neutral atoms. Every run is a single point at a structure that r²SCAN relaxed in our DFT code, in a cell that a learned potential had quenched. A defect's structure is a minimum from a search about one site. It needn't be the lowest there, nor its charge the stable one. The cell has one defect for about 100 O, and a uniform background cancels any charge. Its O are matched to the perfect film's by the least movement, which also names any vacant site, and a distance from the defect is from the nearest of that site and its H. r²SCAN and LAK are meta-GGAs, and HSE06 is a screened hybrid. A shift is a core electron's binding energy, as XPS sees it, less its element's mean in the perfect cell. An initial-state shift has no hole, and is that of the depth of r²SCAN's 1s level, for the metals too. A shift with the hole comes from the cost in total energy of taking an electron from one atom's O 1s, In 3d, Ga 2p or Zn 2p shell and out of the cell, while the valence electrons relax, without spin, and the atoms and the other core electrons are held. That cost less the 1s level's depth is set against its mean over eight O, or two atoms of that metal, drawn at random from the perfect cell, and the difference is added to the initial-state shift. A defect's cell is aligned with the perfect one on the levels of the half of the atoms that lie furthest from the defect. The atoms described are any hydroxyl's O, the nearest metal to any H on metal and, where electrons are trapped, the nearby metal or pair of metals whose spheres gain most s electrons in r²SCAN. Beside an H, those must also match the metals that hold the electrons in our DFT code. If that leaves no O or no metal, the most changed one is added, which is that within 4 Å whose 1s level the defect moves most, up or down. In, Ga and Zn count as bonded to O within 2.65, 2.35 and 2.5 Å, and to H within 2.45, 2.2 and 2.25, and H to O within 1.3. An initial-state shift can have the wrong sign beside a defect: in our first 450 or so defects, r²SCAN's hole added 0.4 to 1.0 eV at a hydroxyl, and took 0.3 to 1.0 eV from a metal with trapped electrons, 0.2 ± 0.1 from a hydride's metal and 0.1 ± 0.2 from an O beside a vacancy. Beside a charged defect that was alone, with no free carriers, the shifts would be roughly 0.2 eV higher for each positive charge and lower for each negative one, which can be 100% of them, and that isn't added. The few drawn atoms leave the zero of the shifts with a hole unsure by about 0.04 eV, or 8% of a shift of 0.5 eV. In five defects' cells, a cutoff of 600 eV or four k-points moved r²SCAN's shifts by at most 0.01 eV, or 2% of their mean size. Between gases, such shifts were within about 5% of those of PySCF with all electrons, though each metal had only two or three gases. No larger cell was tried, and no second code has repeated a film. Against hydroxyls' measured O 1s shifts in eight crystalline hydroxides and oxyhydroxides, r²SCAN's were 14% (0.16 eV) off on average, mostly too small, which passes our bar of 25%. LAK's and HSE06's were 12% off. In amorphous InGaZnO₄, ZnGa₂O₄ and ZnAl₂O₄, seven separations of O 1s from a metal's line, less the same in that metal's own oxide, were 92% (0.23 eV) off in r²SCAN, which misses that bar, though the sources themselves scatter by 0.1 to 0.3 eV. The shifts of metal–metal bonds in GaSe and InSe had the right sign and were 33% too small, but are too few for a test. No shift at a vacancy or a hydride was checked. Sites with no such form, which can be most of them, give no value. Two sites that lead to one form count once, and a quantity is over those that have it in all its methods. The methods share their atoms, so they can agree on a difference that is only the sample's scatter."], "members": [{"member": "In:Ga:Zn = 2:0:1, cooled at 30 K/ps", "note": "Over 12 values, with a standard error of about 0.08. In 2, the form relaxes to another structure in HSE06. In 3, the form leaves a lasting rearrangement of the film.", "r²SCAN": -0.06, "LAK": -0.07, "HSE06": -0.07}, {"member": "In:Ga:Zn = 2:1:1, cooled at 10 K/ps", "note": "Over 8 values, with a standard error of about 0.08. In 2, the form leaves a lasting rearrangement of the film.", "r²SCAN": 0.2, "LAK": 0.21, "HSE06": 0.21}, {"member": "In:Ga:Zn = 2:3:1, cooled at 10 K/ps", "note": "Over 5 values, with a standard error of about 0.08. In 1, the form leaves a lasting rearrangement of the film.", "r²SCAN": 0.02, "LAK": 0.0, "HSE06": 0.03}], "agreement": {"margin": 0.11, "all methods": {"on_each_member's_sign": {"agree": 1, "disagree": 0, "too_close_to_tell": 2}, "on_each_pair's_order": {"agree": 2, "disagree": 0, "too_close_to_tell": 1}}, "LAK against r²SCAN": {"on_each_member's_sign": {"agree": 1, "disagree": 0, "too_close_to_tell": 2}, "on_each_pair's_order": {"agree": 2, "disagree": 0, "too_close_to_tell": 1}, "mean_difference": -0.00667, "mean_absolute_difference_as_percent_of_the_mean_size": null, "mean_absolute_difference_in_changes_between_members_as_percent_of_their_mean_size": 11.5}, "HSE06 against r²SCAN": {"on_each_member's_sign": {"agree": 1, "disagree": 0, "too_close_to_tell": 2}, "on_each_pair's_order": {"agree": 2, "disagree": 0, "too_close_to_tell": 1}, "mean_difference": 0.00333, "mean_absolute_difference_as_percent_of_the_mean_size": null, "mean_absolute_difference_in_changes_between_members_as_percent_of_their_mean_size": 7.7}}}, {"quantity": "the mean over a film of the O 1s shift of a hydroxyl's O at charge +2, with the hole, in eV", "methods_and_checks": ["Plane-wave PAW DFT in VASP 6.6.1, with the potentials In_d, Ga_d_GW, Zn, O and H, at 450 eV, in a periodic amorphous cell of about 72 metal atoms, made self-consistent at the one k-point (¼, ¼, ¼). Each run begins with a rough one in PBEsol, which in a charged cell gives a BRMIX warning, as it starts from neutral atoms. Every run is a single point at a structure that r²SCAN relaxed in our DFT code, in a cell that a learned potential had quenched. A defect's structure is a minimum from a search about one site. It needn't be the lowest there, nor its charge the stable one. The cell has one defect for about 100 O, and a uniform background cancels any charge. Its O are matched to the perfect film's by the least movement, which also names any vacant site, and a distance from the defect is from the nearest of that site and its H. r²SCAN and LAK are meta-GGAs, and HSE06 is a screened hybrid. A shift is a core electron's binding energy, as XPS sees it, less its element's mean in the perfect cell. An initial-state shift has no hole, and is that of the depth of r²SCAN's 1s level, for the metals too. A shift with the hole comes from the cost in total energy of taking an electron from one atom's O 1s, In 3d, Ga 2p or Zn 2p shell and out of the cell, while the valence electrons relax, without spin, and the atoms and the other core electrons are held. That cost less the 1s level's depth is set against its mean over eight O, or two atoms of that metal, drawn at random from the perfect cell, and the difference is added to the initial-state shift. A defect's cell is aligned with the perfect one on the levels of the half of the atoms that lie furthest from the defect. The atoms described are any hydroxyl's O, the nearest metal to any H on metal and, where electrons are trapped, the nearby metal or pair of metals whose spheres gain most s electrons in r²SCAN. Beside an H, those must also match the metals that hold the electrons in our DFT code. If that leaves no O or no metal, the most changed one is added, which is that within 4 Å whose 1s level the defect moves most, up or down. In, Ga and Zn count as bonded to O within 2.65, 2.35 and 2.5 Å, and to H within 2.45, 2.2 and 2.25, and H to O within 1.3. An initial-state shift can have the wrong sign beside a defect: in our first 450 or so defects, r²SCAN's hole added 0.4 to 1.0 eV at a hydroxyl, and took 0.3 to 1.0 eV from a metal with trapped electrons, 0.2 ± 0.1 from a hydride's metal and 0.1 ± 0.2 from an O beside a vacancy. Beside a charged defect that was alone, with no free carriers, the shifts would be roughly 0.2 eV higher for each positive charge and lower for each negative one, which can be 100% of them, and that isn't added. The few drawn atoms leave the zero of the shifts with a hole unsure by about 0.04 eV, or 8% of a shift of 0.5 eV. In five defects' cells, a cutoff of 600 eV or four k-points moved r²SCAN's shifts by at most 0.01 eV, or 2% of their mean size. Between gases, such shifts were within about 5% of those of PySCF with all electrons, though each metal had only two or three gases. No larger cell was tried, and no second code has repeated a film. Against hydroxyls' measured O 1s shifts in eight crystalline hydroxides and oxyhydroxides, r²SCAN's were 14% (0.16 eV) off on average, mostly too small, which passes our bar of 25%. LAK's and HSE06's were 12% off. In amorphous InGaZnO₄, ZnGa₂O₄ and ZnAl₂O₄, seven separations of O 1s from a metal's line, less the same in that metal's own oxide, were 92% (0.23 eV) off in r²SCAN, which misses that bar, though the sources themselves scatter by 0.1 to 0.3 eV. The shifts of metal–metal bonds in GaSe and InSe had the right sign and were 33% too small, but are too few for a test. No shift at a vacancy or a hydride was checked. Sites with no such form, which can be most of them, give no value. Two sites that lead to one form count once, and a quantity is over those that have it in all its methods. The methods share their atoms, so they can agree on a difference that is only the sample's scatter."], "members": [{"member": "In:Ga:Zn = 2:0:1, cooled at 30 K/ps", "note": "Over 8 values, with a standard error of about 0.12. In 2, the form leaves a lasting rearrangement of the film.", "r²SCAN": 1.51, "LAK": 1.68, "HSE06": 1.52}, {"member": "In:Ga:Zn = 2:1:1, cooled at 10 K/ps", "note": "Over 8 values, with a standard error of about 0.13. In 1, the form leaves a lasting rearrangement of the film.", "r²SCAN": 1.68, "LAK": 1.83, "HSE06": 1.7}, {"member": "In:Ga:Zn = 2:3:1, cooled at 10 K/ps", "note": "Over 8 values, with a standard error of about 0.12. In 1, the form leaves a lasting rearrangement of the film.", "r²SCAN": 1.54, "LAK": 1.67, "HSE06": 1.56}], "agreement": {"margin": 0.18, "all methods": {"on_each_member's_sign": {"agree": 3, "disagree": 0}, "on_each_pair's_order": {"agree": 0, "disagree": 0, "too_close_to_tell": 3}}, "LAK against r²SCAN": {"on_each_member's_sign": {"agree": 3, "disagree": 0}, "on_each_pair's_order": {"agree": 0, "disagree": 0, "too_close_to_tell": 3}, "mean_difference": 0.15, "mean_absolute_difference_as_percent_of_the_mean_size": 9.5, "mean_absolute_difference_in_changes_between_members_as_percent_of_their_mean_size": null}, "HSE06 against r²SCAN": {"on_each_member's_sign": {"agree": 3, "disagree": 0}, "on_each_pair's_order": {"agree": 0, "disagree": 0, "too_close_to_tell": 3}, "mean_difference": 0.0167, "mean_absolute_difference_as_percent_of_the_mean_size": 1.1, "mean_absolute_difference_in_changes_between_members_as_percent_of_their_mean_size": null}}}, {"quantity": "the mean over a film of the O 1s shift of the most changed O within 4 Å at charge 0, with the hole, in eV", "methods_and_checks": ["Plane-wave PAW DFT in VASP 6.6.1, with the potentials In_d, Ga_d_GW, Zn, O and H, at 450 eV, in a periodic amorphous cell of about 72 metal atoms, made self-consistent at the one k-point (¼, ¼, ¼). Each run begins with a rough one in PBEsol, which in a charged cell gives a BRMIX warning, as it starts from neutral atoms. Every run is a single point at a structure that r²SCAN relaxed in our DFT code, in a cell that a learned potential had quenched. A defect's structure is a minimum from a search about one site. It needn't be the lowest there, nor its charge the stable one. The cell has one defect for about 100 O, and a uniform background cancels any charge. Its O are matched to the perfect film's by the least movement, which also names any vacant site, and a distance from the defect is from the nearest of that site and its H. r²SCAN and LAK are meta-GGAs, and HSE06 is a screened hybrid. A shift is a core electron's binding energy, as XPS sees it, less its element's mean in the perfect cell. An initial-state shift has no hole, and is that of the depth of r²SCAN's 1s level, for the metals too. A shift with the hole comes from the cost in total energy of taking an electron from one atom's O 1s, In 3d, Ga 2p or Zn 2p shell and out of the cell, while the valence electrons relax, without spin, and the atoms and the other core electrons are held. That cost less the 1s level's depth is set against its mean over eight O, or two atoms of that metal, drawn at random from the perfect cell, and the difference is added to the initial-state shift. A defect's cell is aligned with the perfect one on the levels of the half of the atoms that lie furthest from the defect. The atoms described are any hydroxyl's O, the nearest metal to any H on metal and, where electrons are trapped, the nearby metal or pair of metals whose spheres gain most s electrons in r²SCAN. Beside an H, those must also match the metals that hold the electrons in our DFT code. If that leaves no O or no metal, the most changed one is added, which is that within 4 Å whose 1s level the defect moves most, up or down. In, Ga and Zn count as bonded to O within 2.65, 2.35 and 2.5 Å, and to H within 2.45, 2.2 and 2.25, and H to O within 1.3. An initial-state shift can have the wrong sign beside a defect: in our first 450 or so defects, r²SCAN's hole added 0.4 to 1.0 eV at a hydroxyl, and took 0.3 to 1.0 eV from a metal with trapped electrons, 0.2 ± 0.1 from a hydride's metal and 0.1 ± 0.2 from an O beside a vacancy. Beside a charged defect that was alone, with no free carriers, the shifts would be roughly 0.2 eV higher for each positive charge and lower for each negative one, which can be 100% of them, and that isn't added. The few drawn atoms leave the zero of the shifts with a hole unsure by about 0.04 eV, or 8% of a shift of 0.5 eV. In five defects' cells, a cutoff of 600 eV or four k-points moved r²SCAN's shifts by at most 0.01 eV, or 2% of their mean size. Between gases, such shifts were within about 5% of those of PySCF with all electrons, though each metal had only two or three gases. No larger cell was tried, and no second code has repeated a film. Against hydroxyls' measured O 1s shifts in eight crystalline hydroxides and oxyhydroxides, r²SCAN's were 14% (0.16 eV) off on average, mostly too small, which passes our bar of 25%. LAK's and HSE06's were 12% off. In amorphous InGaZnO₄, ZnGa₂O₄ and ZnAl₂O₄, seven separations of O 1s from a metal's line, less the same in that metal's own oxide, were 92% (0.23 eV) off in r²SCAN, which misses that bar, though the sources themselves scatter by 0.1 to 0.3 eV. The shifts of metal–metal bonds in GaSe and InSe had the right sign and were 33% too small, but are too few for a test. No shift at a vacancy or a hydride was checked. Sites with no such form, which can be most of them, give no value. Two sites that lead to one form count once, and a quantity is over those that have it in all its methods. The methods share their atoms, so they can agree on a difference that is only the sample's scatter."], "members": [{"member": "In:Ga:Zn = 2:0:1, cooled at 30 K/ps", "note": "Over 8 values, with a standard error of about 0.14. In 1, the form relaxes to another structure in HSE06. In 2, the form leaves a lasting rearrangement of the film.", "r²SCAN": -0.26, "LAK": -0.27, "HSE06": -0.28}, {"member": "In:Ga:Zn = 2:1:1, cooled at 10 K/ps", "note": "Over 8 values, with a standard error of about 0.13. In 2, the form leaves a lasting rearrangement of the film.", "r²SCAN": 0.03, "LAK": 0.01, "HSE06": 0.03}, {"member": "In:Ga:Zn = 2:3:1, cooled at 10 K/ps", "note": "Over 8 values, with a standard error of about 0.16. In 1, the form leaves a lasting rearrangement of the film.", "r²SCAN": -0.14, "LAK": -0.13, "HSE06": -0.15}], "agreement": {"margin": 0.23, "all methods": {"on_each_member's_sign": {"agree": 1, "disagree": 0, "too_close_to_tell": 2}, "on_each_pair's_order": {"agree": 1, "disagree": 0, "too_close_to_tell": 2}}, "LAK against r²SCAN": {"on_each_member's_sign": {"agree": 1, "disagree": 0, "too_close_to_tell": 2}, "on_each_pair's_order": {"agree": 1, "disagree": 0, "too_close_to_tell": 2}, "mean_difference": -0.00667, "mean_absolute_difference_as_percent_of_the_mean_size": null, "mean_absolute_difference_in_changes_between_members_as_percent_of_their_mean_size": null}, "HSE06 against r²SCAN": {"on_each_member's_sign": {"agree": 1, "disagree": 0, "too_close_to_tell": 2}, "on_each_pair's_order": {"agree": 1, "disagree": 0, "too_close_to_tell": 2}, "mean_difference": -0.01, "mean_absolute_difference_as_percent_of_the_mean_size": null, "mean_absolute_difference_in_changes_between_members_as_percent_of_their_mean_size": null}}}, {"quantity": "the mean over a film of the Zn 2p shift of the nearest metal to an H on metal at charge 0, with the hole, in eV", "methods_and_checks": ["Plane-wave PAW DFT in VASP 6.6.1, with the potentials In_d, Ga_d_GW, Zn, O and H, at 450 eV, in a periodic amorphous cell of about 72 metal atoms, made self-consistent at the one k-point (¼, ¼, ¼). Each run begins with a rough one in PBEsol, which in a charged cell gives a BRMIX warning, as it starts from neutral atoms. Every run is a single point at a structure that r²SCAN relaxed in our DFT code, in a cell that a learned potential had quenched. A defect's structure is a minimum from a search about one site. It needn't be the lowest there, nor its charge the stable one. The cell has one defect for about 100 O, and a uniform background cancels any charge. Its O are matched to the perfect film's by the least movement, which also names any vacant site, and a distance from the defect is from the nearest of that site and its H. r²SCAN and LAK are meta-GGAs, and HSE06 is a screened hybrid. A shift is a core electron's binding energy, as XPS sees it, less its element's mean in the perfect cell. An initial-state shift has no hole, and is that of the depth of r²SCAN's 1s level, for the metals too. A shift with the hole comes from the cost in total energy of taking an electron from one atom's O 1s, In 3d, Ga 2p or Zn 2p shell and out of the cell, while the valence electrons relax, without spin, and the atoms and the other core electrons are held. That cost less the 1s level's depth is set against its mean over eight O, or two atoms of that metal, drawn at random from the perfect cell, and the difference is added to the initial-state shift. A defect's cell is aligned with the perfect one on the levels of the half of the atoms that lie furthest from the defect. The atoms described are any hydroxyl's O, the nearest metal to any H on metal and, where electrons are trapped, the nearby metal or pair of metals whose spheres gain most s electrons in r²SCAN. Beside an H, those must also match the metals that hold the electrons in our DFT code. If that leaves no O or no metal, the most changed one is added, which is that within 4 Å whose 1s level the defect moves most, up or down. In, Ga and Zn count as bonded to O within 2.65, 2.35 and 2.5 Å, and to H within 2.45, 2.2 and 2.25, and H to O within 1.3. An initial-state shift can have the wrong sign beside a defect: in our first 450 or so defects, r²SCAN's hole added 0.4 to 1.0 eV at a hydroxyl, and took 0.3 to 1.0 eV from a metal with trapped electrons, 0.2 ± 0.1 from a hydride's metal and 0.1 ± 0.2 from an O beside a vacancy. Beside a charged defect that was alone, with no free carriers, the shifts would be roughly 0.2 eV higher for each positive charge and lower for each negative one, which can be 100% of them, and that isn't added. The few drawn atoms leave the zero of the shifts with a hole unsure by about 0.04 eV, or 8% of a shift of 0.5 eV. In five defects' cells, a cutoff of 600 eV or four k-points moved r²SCAN's shifts by at most 0.01 eV, or 2% of their mean size. Between gases, such shifts were within about 5% of those of PySCF with all electrons, though each metal had only two or three gases. No larger cell was tried, and no second code has repeated a film. Against hydroxyls' measured O 1s shifts in eight crystalline hydroxides and oxyhydroxides, r²SCAN's were 14% (0.16 eV) off on average, mostly too small, which passes our bar of 25%. LAK's and HSE06's were 12% off. In amorphous InGaZnO₄, ZnGa₂O₄ and ZnAl₂O₄, seven separations of O 1s from a metal's line, less the same in that metal's own oxide, were 92% (0.23 eV) off in r²SCAN, which misses that bar, though the sources themselves scatter by 0.1 to 0.3 eV. The shifts of metal–metal bonds in GaSe and InSe had the right sign and were 33% too small, but are too few for a test. No shift at a vacancy or a hydride was checked. Sites with no such form, which can be most of them, give no value. Two sites that lead to one form count once, and a quantity is over those that have it in all its methods. The methods share their atoms, so they can agree on a difference that is only the sample's scatter."], "members": [{"member": "In:Ga:Zn = 2:0:1, cooled at 30 K/ps", "note": "Over 4 values, with a standard error of about 0.06. In 1, the form leaves a lasting rearrangement of the film.", "r²SCAN": 0.17, "LAK": 0.14, "HSE06": 0.17}, {"member": "In:Ga:Zn = 2:1:1, cooled at 10 K/ps", "note": "Over 4 values, with a standard error of about 0.08.", "r²SCAN": 0.36, "LAK": 0.36, "HSE06": 0.37}], "agreement": {"margin": 0.11, "all methods": {"on_each_member's_sign": {"agree": 2, "disagree": 0}, "on_each_pair's_order": {"agree": 1, "disagree": 0}}, "LAK against r²SCAN": {"on_each_member's_sign": {"agree": 2, "disagree": 0}, "on_each_pair's_order": {"agree": 1, "disagree": 0}, "mean_difference": -0.015, "mean_absolute_difference_as_percent_of_the_mean_size": 5.7, "mean_absolute_difference_in_changes_between_members_as_percent_of_their_mean_size": 15.8}, "HSE06 against r²SCAN": {"on_each_member's_sign": {"agree": 2, "disagree": 0}, "on_each_pair's_order": {"agree": 1, "disagree": 0}, "mean_difference": 0.005, "mean_absolute_difference_as_percent_of_the_mean_size": 1.9, "mean_absolute_difference_in_changes_between_members_as_percent_of_their_mean_size": 5.3}}}, {"quantity": "the mean over a film of the change from the perfect film in the mean initial-state shift of the O other than a hydroxyl's within 4 Å of the defect at charge +2, in eV", "methods_and_checks": ["Plane-wave PAW DFT in VASP 6.6.1, with the potentials In_d, Ga_d_GW, Zn, O and H, at 450 eV, in a periodic amorphous cell of about 72 metal atoms, made self-consistent at the one k-point (¼, ¼, ¼). Each run begins with a rough one in PBEsol, which in a charged cell gives a BRMIX warning, as it starts from neutral atoms. Every run is a single point at a structure that r²SCAN relaxed in our DFT code, in a cell that a learned potential had quenched. A defect's structure is a minimum from a search about one site. It needn't be the lowest there, nor its charge the stable one. The cell has one defect for about 100 O, and a uniform background cancels any charge. Its O are matched to the perfect film's by the least movement, which also names any vacant site, and a distance from the defect is from the nearest of that site and its H. r²SCAN and LAK are meta-GGAs, and HSE06 is a screened hybrid. A shift is a core electron's binding energy, as XPS sees it, less its element's mean in the perfect cell. An initial-state shift has no hole, and is that of the depth of r²SCAN's 1s level, for the metals too. A shift with the hole comes from the cost in total energy of taking an electron from one atom's O 1s, In 3d, Ga 2p or Zn 2p shell and out of the cell, while the valence electrons relax, without spin, and the atoms and the other core electrons are held. That cost less the 1s level's depth is set against its mean over eight O, or two atoms of that metal, drawn at random from the perfect cell, and the difference is added to the initial-state shift. A defect's cell is aligned with the perfect one on the levels of the half of the atoms that lie furthest from the defect. The atoms described are any hydroxyl's O, the nearest metal to any H on metal and, where electrons are trapped, the nearby metal or pair of metals whose spheres gain most s electrons in r²SCAN. Beside an H, those must also match the metals that hold the electrons in our DFT code. If that leaves no O or no metal, the most changed one is added, which is that within 4 Å whose 1s level the defect moves most, up or down. In, Ga and Zn count as bonded to O within 2.65, 2.35 and 2.5 Å, and to H within 2.45, 2.2 and 2.25, and H to O within 1.3. An initial-state shift can have the wrong sign beside a defect: in our first 450 or so defects, r²SCAN's hole added 0.4 to 1.0 eV at a hydroxyl, and took 0.3 to 1.0 eV from a metal with trapped electrons, 0.2 ± 0.1 from a hydride's metal and 0.1 ± 0.2 from an O beside a vacancy. Beside a charged defect that was alone, with no free carriers, the shifts would be roughly 0.2 eV higher for each positive charge and lower for each negative one, which can be 100% of them, and that isn't added. The few drawn atoms leave the zero of the shifts with a hole unsure by about 0.04 eV, or 8% of a shift of 0.5 eV. In five defects' cells, a cutoff of 600 eV or four k-points moved r²SCAN's shifts by at most 0.01 eV, or 2% of their mean size. Between gases, such shifts were within about 5% of those of PySCF with all electrons, though each metal had only two or three gases. No larger cell was tried, and no second code has repeated a film. Against hydroxyls' measured O 1s shifts in eight crystalline hydroxides and oxyhydroxides, r²SCAN's were 14% (0.16 eV) off on average, mostly too small, which passes our bar of 25%. LAK's and HSE06's were 12% off. In amorphous InGaZnO₄, ZnGa₂O₄ and ZnAl₂O₄, seven separations of O 1s from a metal's line, less the same in that metal's own oxide, were 92% (0.23 eV) off in r²SCAN, which misses that bar, though the sources themselves scatter by 0.1 to 0.3 eV. The shifts of metal–metal bonds in GaSe and InSe had the right sign and were 33% too small, but are too few for a test. No shift at a vacancy or a hydride was checked. Sites with no such form, which can be most of them, give no value. Two sites that lead to one form count once, and a quantity is over those that have it in all its methods. The methods share their atoms, so they can agree on a difference that is only the sample's scatter."], "members": [{"member": "In:Ga:Zn = 2:0:1, cooled at 30 K/ps", "note": "Over 8 values, with a standard error of about 0.02. In 2, the form leaves a lasting rearrangement of the film.", "r²SCAN": 0.14}, {"member": "In:Ga:Zn = 2:1:1, cooled at 10 K/ps", "note": "Over 8 values, with a standard error of about 0.02. In 1, the form leaves a lasting rearrangement of the film.", "r²SCAN": 0.17}, {"member": "In:Ga:Zn = 2:3:1, cooled at 10 K/ps", "note": "Over 8 values, with a standard error of about 0.03. In 1, the form leaves a lasting rearrangement of the film.", "r²SCAN": 0.2}]}, {"quantity": "the mean over a film of the change from the perfect film in the mean initial-state shift of the O within 4 Å of the defect at charge 0, in eV", "methods_and_checks": ["Plane-wave PAW DFT in VASP 6.6.1, with the potentials In_d, Ga_d_GW, Zn, O and H, at 450 eV, in a periodic amorphous cell of about 72 metal atoms, made self-consistent at the one k-point (¼, ¼, ¼). Each run begins with a rough one in PBEsol, which in a charged cell gives a BRMIX warning, as it starts from neutral atoms. Every run is a single point at a structure that r²SCAN relaxed in our DFT code, in a cell that a learned potential had quenched. A defect's structure is a minimum from a search about one site. It needn't be the lowest there, nor its charge the stable one. The cell has one defect for about 100 O, and a uniform background cancels any charge. Its O are matched to the perfect film's by the least movement, which also names any vacant site, and a distance from the defect is from the nearest of that site and its H. r²SCAN and LAK are meta-GGAs, and HSE06 is a screened hybrid. A shift is a core electron's binding energy, as XPS sees it, less its element's mean in the perfect cell. An initial-state shift has no hole, and is that of the depth of r²SCAN's 1s level, for the metals too. A shift with the hole comes from the cost in total energy of taking an electron from one atom's O 1s, In 3d, Ga 2p or Zn 2p shell and out of the cell, while the valence electrons relax, without spin, and the atoms and the other core electrons are held. That cost less the 1s level's depth is set against its mean over eight O, or two atoms of that metal, drawn at random from the perfect cell, and the difference is added to the initial-state shift. A defect's cell is aligned with the perfect one on the levels of the half of the atoms that lie furthest from the defect. The atoms described are any hydroxyl's O, the nearest metal to any H on metal and, where electrons are trapped, the nearby metal or pair of metals whose spheres gain most s electrons in r²SCAN. Beside an H, those must also match the metals that hold the electrons in our DFT code. If that leaves no O or no metal, the most changed one is added, which is that within 4 Å whose 1s level the defect moves most, up or down. In, Ga and Zn count as bonded to O within 2.65, 2.35 and 2.5 Å, and to H within 2.45, 2.2 and 2.25, and H to O within 1.3. An initial-state shift can have the wrong sign beside a defect: in our first 450 or so defects, r²SCAN's hole added 0.4 to 1.0 eV at a hydroxyl, and took 0.3 to 1.0 eV from a metal with trapped electrons, 0.2 ± 0.1 from a hydride's metal and 0.1 ± 0.2 from an O beside a vacancy. Beside a charged defect that was alone, with no free carriers, the shifts would be roughly 0.2 eV higher for each positive charge and lower for each negative one, which can be 100% of them, and that isn't added. The few drawn atoms leave the zero of the shifts with a hole unsure by about 0.04 eV, or 8% of a shift of 0.5 eV. In five defects' cells, a cutoff of 600 eV or four k-points moved r²SCAN's shifts by at most 0.01 eV, or 2% of their mean size. Between gases, such shifts were within about 5% of those of PySCF with all electrons, though each metal had only two or three gases. No larger cell was tried, and no second code has repeated a film. Against hydroxyls' measured O 1s shifts in eight crystalline hydroxides and oxyhydroxides, r²SCAN's were 14% (0.16 eV) off on average, mostly too small, which passes our bar of 25%. LAK's and HSE06's were 12% off. In amorphous InGaZnO₄, ZnGa₂O₄ and ZnAl₂O₄, seven separations of O 1s from a metal's line, less the same in that metal's own oxide, were 92% (0.23 eV) off in r²SCAN, which misses that bar, though the sources themselves scatter by 0.1 to 0.3 eV. The shifts of metal–metal bonds in GaSe and InSe had the right sign and were 33% too small, but are too few for a test. No shift at a vacancy or a hydride was checked. Sites with no such form, which can be most of them, give no value. Two sites that lead to one form count once, and a quantity is over those that have it in all its methods. The methods share their atoms, so they can agree on a difference that is only the sample's scatter."], "members": [{"member": "In:Ga:Zn = 2:0:1, cooled at 30 K/ps", "note": "Over 8 values, with a standard error of about 0.04. In 1, the form relaxes to another structure in HSE06. In 2, the form leaves a lasting rearrangement of the film.", "r²SCAN": 0.0}, {"member": "In:Ga:Zn = 2:1:1, cooled at 10 K/ps", "note": "Over 8 values, with a standard error of about 0.04. In 2, the form leaves a lasting rearrangement of the film.", "r²SCAN": 0.02}, {"member": "In:Ga:Zn = 2:3:1, cooled at 10 K/ps", "note": "Over 8 values, with a standard error of about 0.02. In 1, the form leaves a lasting rearrangement of the film.", "r²SCAN": 0.0}]}, {"quantity": "the mean over a film of the change from the perfect film in the number of the cell's O other than a hydroxyl's with an initial-state shift of over +0.8 eV at charge +2", "methods_and_checks": ["Plane-wave PAW DFT in VASP 6.6.1, with the potentials In_d, Ga_d_GW, Zn, O and H, at 450 eV, in a periodic amorphous cell of about 72 metal atoms, made self-consistent at the one k-point (¼, ¼, ¼). Each run begins with a rough one in PBEsol, which in a charged cell gives a BRMIX warning, as it starts from neutral atoms. Every run is a single point at a structure that r²SCAN relaxed in our DFT code, in a cell that a learned potential had quenched. A defect's structure is a minimum from a search about one site. It needn't be the lowest there, nor its charge the stable one. The cell has one defect for about 100 O, and a uniform background cancels any charge. Its O are matched to the perfect film's by the least movement, which also names any vacant site, and a distance from the defect is from the nearest of that site and its H. r²SCAN and LAK are meta-GGAs, and HSE06 is a screened hybrid. A shift is a core electron's binding energy, as XPS sees it, less its element's mean in the perfect cell. An initial-state shift has no hole, and is that of the depth of r²SCAN's 1s level, for the metals too. A shift with the hole comes from the cost in total energy of taking an electron from one atom's O 1s, In 3d, Ga 2p or Zn 2p shell and out of the cell, while the valence electrons relax, without spin, and the atoms and the other core electrons are held. That cost less the 1s level's depth is set against its mean over eight O, or two atoms of that metal, drawn at random from the perfect cell, and the difference is added to the initial-state shift. A defect's cell is aligned with the perfect one on the levels of the half of the atoms that lie furthest from the defect. The atoms described are any hydroxyl's O, the nearest metal to any H on metal and, where electrons are trapped, the nearby metal or pair of metals whose spheres gain most s electrons in r²SCAN. Beside an H, those must also match the metals that hold the electrons in our DFT code. If that leaves no O or no metal, the most changed one is added, which is that within 4 Å whose 1s level the defect moves most, up or down. In, Ga and Zn count as bonded to O within 2.65, 2.35 and 2.5 Å, and to H within 2.45, 2.2 and 2.25, and H to O within 1.3. An initial-state shift can have the wrong sign beside a defect: in our first 450 or so defects, r²SCAN's hole added 0.4 to 1.0 eV at a hydroxyl, and took 0.3 to 1.0 eV from a metal with trapped electrons, 0.2 ± 0.1 from a hydride's metal and 0.1 ± 0.2 from an O beside a vacancy. Beside a charged defect that was alone, with no free carriers, the shifts would be roughly 0.2 eV higher for each positive charge and lower for each negative one, which can be 100% of them, and that isn't added. The few drawn atoms leave the zero of the shifts with a hole unsure by about 0.04 eV, or 8% of a shift of 0.5 eV. In five defects' cells, a cutoff of 600 eV or four k-points moved r²SCAN's shifts by at most 0.01 eV, or 2% of their mean size. Between gases, such shifts were within about 5% of those of PySCF with all electrons, though each metal had only two or three gases. No larger cell was tried, and no second code has repeated a film. Against hydroxyls' measured O 1s shifts in eight crystalline hydroxides and oxyhydroxides, r²SCAN's were 14% (0.16 eV) off on average, mostly too small, which passes our bar of 25%. LAK's and HSE06's were 12% off. In amorphous InGaZnO₄, ZnGa₂O₄ and ZnAl₂O₄, seven separations of O 1s from a metal's line, less the same in that metal's own oxide, were 92% (0.23 eV) off in r²SCAN, which misses that bar, though the sources themselves scatter by 0.1 to 0.3 eV. The shifts of metal–metal bonds in GaSe and InSe had the right sign and were 33% too small, but are too few for a test. No shift at a vacancy or a hydride was checked. Sites with no such form, which can be most of them, give no value. Two sites that lead to one form count once, and a quantity is over those that have it in all its methods. The methods share their atoms, so they can agree on a difference that is only the sample's scatter."], "members": [{"member": "In:Ga:Zn = 2:0:1, cooled at 30 K/ps", "note": "Over 8 values, with a standard error of about 0.26. In 2, the form leaves a lasting rearrangement of the film.", "r²SCAN": 0.38}, {"member": "In:Ga:Zn = 2:1:1, cooled at 10 K/ps", "note": "Over 8 values, with a standard error of about 0.46. In 1, the form leaves a lasting rearrangement of the film.", "r²SCAN": 0.5}, {"member": "In:Ga:Zn = 2:3:1, cooled at 10 K/ps", "note": "Over 8 values, with a standard error of about 0.29. In 1, the form leaves a lasting rearrangement of the film.", "r²SCAN": 0.88}]}, {"quantity": "the mean over a film of the change from the perfect film in the number of the cell's O with an initial-state shift of over +0.8 eV at charge 0", "methods_and_checks": ["Plane-wave PAW DFT in VASP 6.6.1, with the potentials In_d, Ga_d_GW, Zn, O and H, at 450 eV, in a periodic amorphous cell of about 72 metal atoms, made self-consistent at the one k-point (¼, ¼, ¼). Each run begins with a rough one in PBEsol, which in a charged cell gives a BRMIX warning, as it starts from neutral atoms. Every run is a single point at a structure that r²SCAN relaxed in our DFT code, in a cell that a learned potential had quenched. A defect's structure is a minimum from a search about one site. It needn't be the lowest there, nor its charge the stable one. The cell has one defect for about 100 O, and a uniform background cancels any charge. Its O are matched to the perfect film's by the least movement, which also names any vacant site, and a distance from the defect is from the nearest of that site and its H. r²SCAN and LAK are meta-GGAs, and HSE06 is a screened hybrid. A shift is a core electron's binding energy, as XPS sees it, less its element's mean in the perfect cell. An initial-state shift has no hole, and is that of the depth of r²SCAN's 1s level, for the metals too. A shift with the hole comes from the cost in total energy of taking an electron from one atom's O 1s, In 3d, Ga 2p or Zn 2p shell and out of the cell, while the valence electrons relax, without spin, and the atoms and the other core electrons are held. That cost less the 1s level's depth is set against its mean over eight O, or two atoms of that metal, drawn at random from the perfect cell, and the difference is added to the initial-state shift. A defect's cell is aligned with the perfect one on the levels of the half of the atoms that lie furthest from the defect. The atoms described are any hydroxyl's O, the nearest metal to any H on metal and, where electrons are trapped, the nearby metal or pair of metals whose spheres gain most s electrons in r²SCAN. Beside an H, those must also match the metals that hold the electrons in our DFT code. If that leaves no O or no metal, the most changed one is added, which is that within 4 Å whose 1s level the defect moves most, up or down. In, Ga and Zn count as bonded to O within 2.65, 2.35 and 2.5 Å, and to H within 2.45, 2.2 and 2.25, and H to O within 1.3. An initial-state shift can have the wrong sign beside a defect: in our first 450 or so defects, r²SCAN's hole added 0.4 to 1.0 eV at a hydroxyl, and took 0.3 to 1.0 eV from a metal with trapped electrons, 0.2 ± 0.1 from a hydride's metal and 0.1 ± 0.2 from an O beside a vacancy. Beside a charged defect that was alone, with no free carriers, the shifts would be roughly 0.2 eV higher for each positive charge and lower for each negative one, which can be 100% of them, and that isn't added. The few drawn atoms leave the zero of the shifts with a hole unsure by about 0.04 eV, or 8% of a shift of 0.5 eV. In five defects' cells, a cutoff of 600 eV or four k-points moved r²SCAN's shifts by at most 0.01 eV, or 2% of their mean size. Between gases, such shifts were within about 5% of those of PySCF with all electrons, though each metal had only two or three gases. No larger cell was tried, and no second code has repeated a film. Against hydroxyls' measured O 1s shifts in eight crystalline hydroxides and oxyhydroxides, r²SCAN's were 14% (0.16 eV) off on average, mostly too small, which passes our bar of 25%. LAK's and HSE06's were 12% off. In amorphous InGaZnO₄, ZnGa₂O₄ and ZnAl₂O₄, seven separations of O 1s from a metal's line, less the same in that metal's own oxide, were 92% (0.23 eV) off in r²SCAN, which misses that bar, though the sources themselves scatter by 0.1 to 0.3 eV. The shifts of metal–metal bonds in GaSe and InSe had the right sign and were 33% too small, but are too few for a test. No shift at a vacancy or a hydride was checked. Sites with no such form, which can be most of them, give no value. Two sites that lead to one form count once, and a quantity is over those that have it in all its methods. The methods share their atoms, so they can agree on a difference that is only the sample's scatter."], "members": [{"member": "In:Ga:Zn = 2:0:1, cooled at 30 K/ps", "note": "Over 8 values, with a standard error of about 0.19. In 1, the form relaxes to another structure in HSE06. In 2, the form leaves a lasting rearrangement of the film.", "r²SCAN": 0.0}, {"member": "In:Ga:Zn = 2:1:1, cooled at 10 K/ps", "note": "Over 8 values, with a standard error of about 0.40. In 2, the form leaves a lasting rearrangement of the film.", "r²SCAN": -0.12}, {"member": "In:Ga:Zn = 2:3:1, cooled at 10 K/ps", "note": "Over 8 values, with a standard error of about 0.29. In 1, the form leaves a lasting rearrangement of the film.", "r²SCAN": 0.12}]}, {"quantity": "the mean over a film of the Ga 2p shift of the nearest metal to an H on metal at charge 0, with the hole, in eV", "methods_and_checks": ["Plane-wave PAW DFT in VASP 6.6.1, with the potentials In_d, Ga_d_GW, Zn, O and H, at 450 eV, in a periodic amorphous cell of about 72 metal atoms, made self-consistent at the one k-point (¼, ¼, ¼). Each run begins with a rough one in PBEsol, which in a charged cell gives a BRMIX warning, as it starts from neutral atoms. Every run is a single point at a structure that r²SCAN relaxed in our DFT code, in a cell that a learned potential had quenched. A defect's structure is a minimum from a search about one site. It needn't be the lowest there, nor its charge the stable one. The cell has one defect for about 100 O, and a uniform background cancels any charge. Its O are matched to the perfect film's by the least movement, which also names any vacant site, and a distance from the defect is from the nearest of that site and its H. r²SCAN and LAK are meta-GGAs, and HSE06 is a screened hybrid. A shift is a core electron's binding energy, as XPS sees it, less its element's mean in the perfect cell. An initial-state shift has no hole, and is that of the depth of r²SCAN's 1s level, for the metals too. A shift with the hole comes from the cost in total energy of taking an electron from one atom's O 1s, In 3d, Ga 2p or Zn 2p shell and out of the cell, while the valence electrons relax, without spin, and the atoms and the other core electrons are held. That cost less the 1s level's depth is set against its mean over eight O, or two atoms of that metal, drawn at random from the perfect cell, and the difference is added to the initial-state shift. A defect's cell is aligned with the perfect one on the levels of the half of the atoms that lie furthest from the defect. The atoms described are any hydroxyl's O, the nearest metal to any H on metal and, where electrons are trapped, the nearby metal or pair of metals whose spheres gain most s electrons in r²SCAN. Beside an H, those must also match the metals that hold the electrons in our DFT code. If that leaves no O or no metal, the most changed one is added, which is that within 4 Å whose 1s level the defect moves most, up or down. In, Ga and Zn count as bonded to O within 2.65, 2.35 and 2.5 Å, and to H within 2.45, 2.2 and 2.25, and H to O within 1.3. An initial-state shift can have the wrong sign beside a defect: in our first 450 or so defects, r²SCAN's hole added 0.4 to 1.0 eV at a hydroxyl, and took 0.3 to 1.0 eV from a metal with trapped electrons, 0.2 ± 0.1 from a hydride's metal and 0.1 ± 0.2 from an O beside a vacancy. Beside a charged defect that was alone, with no free carriers, the shifts would be roughly 0.2 eV higher for each positive charge and lower for each negative one, which can be 100% of them, and that isn't added. The few drawn atoms leave the zero of the shifts with a hole unsure by about 0.04 eV, or 8% of a shift of 0.5 eV. In five defects' cells, a cutoff of 600 eV or four k-points moved r²SCAN's shifts by at most 0.01 eV, or 2% of their mean size. Between gases, such shifts were within about 5% of those of PySCF with all electrons, though each metal had only two or three gases. No larger cell was tried, and no second code has repeated a film. Against hydroxyls' measured O 1s shifts in eight crystalline hydroxides and oxyhydroxides, r²SCAN's were 14% (0.16 eV) off on average, mostly too small, which passes our bar of 25%. LAK's and HSE06's were 12% off. In amorphous InGaZnO₄, ZnGa₂O₄ and ZnAl₂O₄, seven separations of O 1s from a metal's line, less the same in that metal's own oxide, were 92% (0.23 eV) off in r²SCAN, which misses that bar, though the sources themselves scatter by 0.1 to 0.3 eV. The shifts of metal–metal bonds in GaSe and InSe had the right sign and were 33% too small, but are too few for a test. No shift at a vacancy or a hydride was checked. Sites with no such form, which can be most of them, give no value. Two sites that lead to one form count once, and a quantity is over those that have it in all its methods. The methods share their atoms, so they can agree on a difference that is only the sample's scatter."], "members": [{"member": "In:Ga:Zn = 2:1:1, cooled at 10 K/ps", "note": "Over 4 values, with a standard error of about 0.12. In 2, the form leaves a lasting rearrangement of the film.", "r²SCAN": -0.02, "LAK": -0.02, "HSE06": -0.02}, {"member": "In:Ga:Zn = 2:3:1, cooled at 10 K/ps", "note": "Over 9 values, with a standard error of about 0.07. In 1, the form leaves a lasting rearrangement of the film.", "r²SCAN": -0.2, "LAK": -0.21, "HSE06": -0.22}], "agreement": {"margin": 0.17, "all methods": {"on_each_member's_sign": {"agree": 1, "disagree": 0, "too_close_to_tell": 1}, "on_each_pair's_order": {"agree": 1, "disagree": 0}}, "LAK against r²SCAN": {"on_each_member's_sign": {"agree": 1, "disagree": 0, "too_close_to_tell": 1}, "on_each_pair's_order": {"agree": 1, "disagree": 0}, "mean_difference": -0.005, "mean_absolute_difference_as_percent_of_the_mean_size": null, "mean_absolute_difference_in_changes_between_members_as_percent_of_their_mean_size": 5.6}, "HSE06 against r²SCAN": {"on_each_member's_sign": {"agree": 1, "disagree": 0, "too_close_to_tell": 1}, "on_each_pair's_order": {"agree": 1, "disagree": 0}, "mean_difference": -0.01, "mean_absolute_difference_as_percent_of_the_mean_size": null, "mean_absolute_difference_in_changes_between_members_as_percent_of_their_mean_size": 11.1}}}]}